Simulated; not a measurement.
{"formula": "Mg4RhAu3", "space_group": "P4/mmm", "property": "electric field gradients and quadrupole couplings", "method": {"name": "r²SCAN", "program": "dft", "known_error": "These runs use's own PAW data, which differ from the ground state's."}, "notes": ["The gradients are for atoms at rest. Vzz is the tensor's principal value of largest size. A coupling is the size of eQVzz/h, for the isotope's tabulated quadrupole moment Q (Stone, IAEA, INDC(NDS)-0833, 2021). A site's number counts its element's sites in the structure's order.", "Spin–orbit coupling is left out, which can move the gradients at and beside Au. In our tests it moved some heavy elements' by next to nothing, and Bi's in Bi₂Se₃ by over half."], "caution": "Some of these results are doubtful; see the notes after them.", "structure": {"cell": {"a": 3.214, "c": 12.971}, "sites": [["Mg", "2g", 0, 0, 0.1114], ["Mg", "2g", 0, 0, 0.3702], ["Rh", "1c", 0.5, 0.5, 0], ["Au", "1d", 0.5, 0.5, 0.5], ["Au", "2h", 0.5, 0.5, 0.2396]], "relaxed_in": "r²SCAN", "starting_structure": "a calculated one from the Alexandria database"}, "values": {"sites": {"Mg1": {"Vzz_1e21_V_per_m2": 0.2, "asymmetry": 0.0, "isotope": "25Mg", "quadrupole_coupling_size_MHz": 0.964, "highest_NQR_line_MHz": 0.289}, "Mg2": {"Vzz_1e21_V_per_m2": -0.01}, "Rh": {"Vzz_1e21_V_per_m2": 2.79, "asymmetry": 0.0}, "Au1": {"Vzz_1e21_V_per_m2": 4.12, "asymmetry": 0.0, "Vzz_axis": "along c", "isotope": "197Au", "quadrupole_coupling_size_MHz": 54.5, "highest_NQR_line_MHz": 27.3}, "Au2": {"Vzz_1e21_V_per_m2": -8.92, "asymmetry": 0.0, "Vzz_axis": "along c (towards a neighbouring Rh)", "isotope": "197Au", "quadrupole_coupling_size_MHz": 118, "highest_NQR_line_MHz": 59.0}}}, "ground_state": {"method": "r²SCAN", "program": "dft", "energy_above_hull_meV_per_atom": 8, "magnetic_order": "none"}, "notes_on_the_results": {"notes": ["By Löwdin's projections in the DFT code, Au1's d orbitals hold 9.83 electrons, and dxy + dx²−y² − (dxz + dyz)/2 − dz² is 0.00, with z along the axis of Vzz; Au2's d orbitals hold 9.83 electrons, and dxy + dx²−y² − (dxz + dyz)/2 − dz² is +0.01, with z along the axis of Vzz. These counts move charge from anions to cations, so they compare only between sites with like neighbours, and to about 0.03 electron. A positive imbalance makes Vzz more positive, but uneven p orbitals, which aren't counted, often outweigh it.", "The gradient at Au1 and Au2 is less sure than the known error says. Those of linear gold(I) were 11 to 38% too small, and those of square-planar gold(III) up to 1.9 mm/s off, most of all where the measured one is near zero.", "At Mg1, Mg2 and Rh, a coarser mesh of k-points may change the gradient by up to a quarter, or by 0.04 × 10²¹ V/m² where it is small.", "At Mg2 the asymmetry comes out as 0.00, and 25Mg's coupling and highest NQR line as 0.04 and 0.012 MHz. Only Vzz is given as a value, and it shows only that the gradient is near zero, since in a metal so small a one may be mostly the k-mesh's noise."]}, "run_times": {"this_property": ["r²SCAN single point with electric field gradients (8 atoms, 2,888 k-points): 1.8 min on 4 vCPUs (Intel Xeon).", "r²SCAN single point with electric field gradients on a coarser k-mesh as a check (8 atoms, 1,452 k-points): 22 s on 4 vCPUs (Intel Xeon).", "r²SCAN single point (8 atoms, 676 k-points): 20 s on 4 vCPUs (AMD EPYC).", "Together these used 10 vCPU-minutes."]}}